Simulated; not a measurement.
{"material": "amorphous Hf₇₆Ti₁₄Zr₁₀ oxide", "family": "amorphous high-κ oxides", "design": {"base": "Hf", "second": "Ti", "second_percent": 14, "third": "Zr", "third_percent": 10, "fourth": null, "fourth_percent": 0, "nitrogen": 0}, "nominal_atomic_percent": {"Hf": 25.33, "O": 66.67, "Ti": 4.67, "Zr": 3.33}, "method": "One cell of this glass, which learned potentials quenched from the melt and DFT then relaxed. One cell's values scatter about the glass's. Springs kept the hot anions from pairing. So fast a quench leaves more disorder than a real glass has, and the composition may really crystallise or unmix. VASP then calculated the cells in r²SCAN+rVV10 at one k-point, without spin. A cell counts as relaxed if no force is over 0.15 eV/Å. A learned potential proposes how the ions follow a strain or a field, and directions in which it slides are pinned. That can leave one cell's modulus a fifth too high. The moduli are Voigt's averages, an upper bound. Neighbours are counted within 1.32 times the cation's usual distance to its three nearest anions, and their means are over the cations. The mean bond length averages each kind of bond's median. The formation energy is from the elements' crystals and molecules, whose runs had their own cutoff and k-meshes, with no correction. The electrons' responses are plain r²SCAN's. The spectrum is of independent electrons on a finer mesh, with the empty bands raised by HSE06's shift. Tauc's line is fitted where α is 30,000 to 200,000 per cm, and no gap is given where it ends well below the cells' lowest transitions. The index is at 633 nm, from ε∞ in a finite field, with that spectrum's dispersion.", "check_against_measurements": {"summary": "Against measurements on dense films and bulk glasses of oxides and oxynitrides, this method's mean error, and its root-mean-square error in a change, were: density 1% low and 5% (45 cases); Young's modulus 18% low and 21% (29 cases); index 1% high and 3% (34 cases); dielectric constant κ 3% low and 37% (76 cases); Tauc gap 13% low and 23% (31 cases, and 1 with no value). Over amorphous materials of all sorts, they were 1% high and 2% for 50 bond lengths, and 1% high and 13% for 53 coordination numbers. No formation energy or thermal conductivity was compared.", "properties": {"density": {"bar": "met", "least_change_taken_as_resolved": "12%"}, "Young's modulus": {"bar": "missed, with an error in a change of 21% (23% among films), against a bar of 11% and 64% for predicting no change", "least_change_taken_as_resolved": "26%"}, "refractive index": {"bar": "missed, with an error in a change of 4.1% among films, against a bar of 3.5% and 19% for predicting no change", "least_change_taken_as_resolved": "7%"}, "dielectric constant κ": {"bar": "missed, with an error in a change of 37% (45% among films), against a bar of 15% and 90% for predicting no change", "least_change_taken_as_resolved": "57%"}, "Tauc gap": {"bar": "missed, with an error in a change of 23%, against a bar of 9% and 39% for predicting no change", "least_change_taken_as_resolved": "26%"}, "mean bond length": {"bar": "missed, with an error in a change of 2.7% among films, against a bar of 2% and 22% for predicting no change", "least_change_taken_as_resolved": "4%"}, "mean coordination number": {"bar": "missed, with an error in a change of 13% (15% among films), against a bar of 10% and 69% for predicting no change", "least_change_taken_as_resolved": "17%"}}}, "atoms_in_the_cell": {"Hf": 25, "O": 66, "Ti": 5, "Zr": 3}, "density_g_per_cm3": 8.393, "youngs_modulus_gpa": 157.313, "mean_coordination": 6.394, "mean_bond_length_angstrom": 2.092, "formation_energy_ev_per_atom": -3.665, "static_dielectric_constant": 20.239, "refractive_index": 2.15, "tauc_gap_ev": 4.576, "bulk_modulus_gpa": 120.981, "shear_modulus_gpa": 61.293, "electronic_dielectric_constant": 4.47, "hse06_gap_between_levels_at_gamma_ev": 4.554, "failures": [], "structure_from_the_learned_potential": {"cubic_cell_side_angstrom": 10.639, "positions_angstrom": {"Hf": [[7.428, 6.789, 6.142], [2.511, 6.1, 0.175], [10.06, 8.023, 0.232], [10.329, 2.114, 6.716], [1.87, 7.849, 7.344], [2.731, 0.38, 7.241], [0.977, 0.368, 10.102], [4.47, 10.532, 4.469], [5.191, 3.976, 10.573], [8.046, 5.021, 0.813], [8.365, 1.725, 9.745], [2.255, 3.38, 8.657], [4.203, 7.265, 5.262], [10.353, 5.689, 8.634], [9.708, 9.513, 7.556], [5.235, 0.987, 9.516], [1.388, 4.895, 5.635], [3.01, 1.423, 1.774], [5.092, 6.469, 8.491], [7.518, 3.847, 6.983], [7.807, 0.826, 4.797], [6.289, 9.525, 7.538], [7.502, 7.804, 3.043], [4.488, 3.167, 5.342], [9.094, 4.134, 3.989]], "O": [[8.119, 2.056, 3.076], [8.062, 8.53, 7.125], [8.57, 2.728, 5.521], [10.036, 0.493, 3.657], [0.346, 8.81, 6.197], [2.888, 3.759, 6.568], [0.444, 6.422, 6.816], [5.109, 10.067, 0.13], [3.641, 1.896, 8.548], [3.086, 6.712, 2.219], [7.039, 0.342, 8.726], [9.88, 4.101, 2.076], [7.417, 0.941, 0.832], [1.614, 9.699, 8.498], [0.283, 3.053, 4.937], [2.103, 6.869, 5.171], [1.102, 0.824, 5.887], [1.039, 4.459, 10.204], [0.537, 4.02, 7.528], [3.903, 8.672, 3.772], [9.415, 6.154, 10.503], [4.732, 0.439, 2.574], [10.056, 7.999, 8.884], [6.433, 2.735, 9.487], [1.589, 6.623, 9.028], [6.275, 8.082, 9.188], [0.61, 8.356, 3.399], [4.002, 7.312, 10.202], [5.6, 7.736, 6.797], [6.409, 5.53, 10.207], [2.369, 0.197, 3.476], [3.508, 6.679, 7.229], [3.663, 1.313, 5.635], [8.538, 8.646, 1.393], [10.605, 9.88, 0.851], [4.656, 2.054, 0.612], [1.229, 7.534, 0.88], [6.195, 5.407, 7.282], [1.136, 1.637, 8.251], [6.215, 7.297, 4.512], [5.858, 2.875, 6.665], [8.168, 5.91, 2.62], [10.044, 1.54, 0.521], [4.16, 3.019, 3.175], [9.719, 0.197, 9.097], [6.466, 3.845, 1.578], [3.823, 4.761, 9.204], [9.021, 3.589, 10.42], [5.973, 1.715, 4.374], [4.41, 5.263, 4.644], [10.366, 5.564, 4.544], [3.535, 4.524, 1.085], [8.83, 2.661, 8.015], [9.066, 0.414, 6.374], [3.172, 9.248, 6.204], [7.662, 9.988, 3.381], [4.525, 10.292, 8.115], [1.925, 2.131, 0.002], [6.191, 10.241, 5.646], [8.835, 7.641, 4.758], [6.002, 7.745, 1.744], [7.667, 4.968, 5.177], [1.241, 2.299, 2.41], [2.436, 10.302, 0.894], [2.002, 4.549, 3.705], [8.661, 5.584, 7.572]], "Ti": [[0.927, 1.289, 4.047], [3.495, 4.939, 2.975], [0.039, 7.472, 4.864], [5.446, 8.358, 0.176], [0.199, 3.196, 0.853]], "Zr": [[8.971, 0.065, 1.9], [6.154, 1.965, 2.327], [2.274, 8.685, 2.414]]}}, "structure_relaxed_by_dft": {"cubic_cell_side_angstrom": 10.607, "positions_angstrom": {"Hf": [[7.405, 6.758, 6.13], [2.505, 6.079, 0.159], [10.027, 8.023, 0.222], [10.307, 2.121, 6.7], [1.871, 7.826, 7.319], [2.737, 0.384, 7.224], [0.999, 0.38, 10.079], [4.441, 10.49, 4.454], [5.185, 3.969, 10.539], [8.031, 5.005, 0.823], [8.355, 1.697, 9.708], [2.251, 3.383, 8.622], [4.187, 7.243, 5.232], [10.311, 5.689, 8.614], [9.699, 9.483, 7.527], [5.228, 0.978, 9.485], [1.377, 4.88, 5.615], [3.007, 1.482, 1.785], [5.078, 6.455, 8.467], [7.483, 3.815, 6.978], [7.78, 0.827, 4.808], [6.282, 9.49, 7.508], [7.476, 7.788, 3.047], [4.486, 3.149, 5.312], [9.038, 4.124, 3.968]], "O": [[8.123, 2.04, 3.064], [8.049, 8.499, 7.102], [8.553, 2.719, 5.512], [9.992, 0.469, 3.701], [0.359, 8.783, 6.159], [2.875, 3.733, 6.545], [0.442, 6.41, 6.783], [5.117, 10.041, 0.15], [3.619, 1.874, 8.532], [3.08, 6.684, 2.198], [7.031, 0.337, 8.695], [9.813, 4.095, 2.058], [7.406, 0.932, 0.824], [1.601, 9.668, 8.466], [0.293, 3.042, 4.921], [2.088, 6.849, 5.135], [1.093, 0.813, 5.886], [1.03, 4.471, 10.16], [0.533, 4.014, 7.505], [3.876, 8.643, 3.737], [9.388, 6.149, 10.49], [4.712, 0.441, 2.565], [10.03, 7.947, 8.836], [6.428, 2.734, 9.446], [1.591, 6.606, 8.988], [6.278, 8.051, 9.16], [0.59, 8.334, 3.367], [3.995, 7.295, 10.157], [5.586, 7.705, 6.78], [6.395, 5.524, 10.178], [2.363, 0.206, 3.466], [3.498, 6.658, 7.187], [3.648, 1.312, 5.621], [8.522, 8.624, 1.413], [10.602, 9.853, 0.881], [4.651, 2.049, 0.597], [1.229, 7.517, 0.858], [6.179, 5.375, 7.275], [1.132, 1.634, 8.237], [6.178, 7.275, 4.499], [5.832, 2.826, 6.666], [8.132, 5.88, 2.636], [10.019, 1.53, 0.511], [4.081, 2.972, 3.161], [9.696, 0.162, 9.098], [6.448, 3.823, 1.575], [3.803, 4.759, 9.182], [9.02, 3.583, 10.371], [5.959, 1.754, 4.356], [4.385, 5.227, 4.627], [10.314, 5.539, 4.548], [3.513, 4.485, 1.077], [8.816, 2.648, 7.999], [9.023, 0.416, 6.384], [3.19, 9.228, 6.165], [7.607, 9.969, 3.371], [4.515, 10.239, 8.098], [1.921, 2.165, 0.011], [6.175, 10.225, 5.625], [8.795, 7.614, 4.742], [5.987, 7.68, 1.735], [7.603, 4.93, 5.161], [1.194, 2.279, 2.408], [2.445, 10.303, 0.877], [1.964, 4.559, 3.669], [8.639, 5.559, 7.529]], "Ti": [[0.919, 1.28, 4.046], [3.467, 4.929, 2.952], [0.04, 7.448, 4.84], [5.441, 8.331, 0.175], [0.18, 3.198, 0.835]], "Zr": [[8.958, 0.07, 1.921], [6.153, 1.93, 2.303], [2.258, 8.681, 2.378]]}}, "run_times": ["melt and quench on the learned potential PET-MAD-S 1.6 (with VASP's single points, to correct its pressure), 6 runs (99 to 102 atoms): 4,741 to 9,711 s each on 4 vCPUs (AMD EPYC, Intel Xeon).", "r²SCAN+rVV10 relaxation in VASP, 6 runs (99 to 102 atoms): 493 to 1,578 s each on 16 vCPUs (AMD EPYC, Intel Xeon).", "r²SCAN response to a field in VASP, 4 runs (99 to 102 atoms): 1,211 to 1,875 s each on 16 vCPUs (AMD EPYC, Intel Xeon).", "r²SCAN+rVV10 force constants in VASP, 4 runs (99 to 102 atoms): 728 to 1,038 s each on 16 vCPUs (AMD EPYC, Intel Xeon).", "r²SCAN+rVV10 elastic constants in VASP, 6 runs (99 to 102 atoms): 1,044 to 2,282 s each on 16 vCPUs (AMD EPYC, Intel Xeon).", "HSE06 levels in VASP, 4 runs (99 to 102 atoms): 288 to 380 s each on 16 vCPUs (AMD EPYC).", "r²SCAN optical spectrum in VASP, 4 runs (99 to 102 atoms): 819 to 1,170 s each on 16 vCPUs (AMD EPYC)."]}